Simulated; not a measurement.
{"fragment": "Ru(dmpd)2", "formula": "RuC14H22", "covered_by": "NH*, 10 in the cell, or 5.9 a nm²", "abbreviations": {"dmpd": "2,4-dimethylpentadienyl, C7H11"}, "face": "Ru(10-15)", "about": "Part of a network of reactions for the thermal atomic layer deposition of Ru on itself. The slab was cut from the crystal at rev-vdW-DF2's lattice (a = 2.711, c = 4.276 Å), and is 7.2 Å thick, with its lowest 50% of atoms held. It has narrow (0001) terraces, between steps of both close-packed sorts. In rev-vdW-DF2's tests of this slab with Cl, CO and an adatom, a finer k-mesh than the energies' moved an energy of adsorption by up to 0.01 eV (0.6%), a wider cell (where the site was the same) by 0.01 eV (0.6%), and more held layers by 0.13 eV (7.0%), where the percentages are of those energies' mean size.", "method": "Plane-wave PAW DFT in our DFT code. rev-vdW-DF2 made the structures and vibrations, from starts that learned potentials proposed, and r²SCAN+rVV10, optB88-vdW and RPBE are single points on those structures. optB88-vdW is close kin to rev-vdW-DF2, so their agreement shows little. RPBE has no dispersion, so it binds large fragments too weakly, to the slab and to each other. A star marks what is adsorbed. Energies are electronic, with no zero-point energy unless they say so. PET-MAD ran with D3 dispersion. The slab is Ru100, with its lowest 50 atoms held, in a cell of 1.69 nm² by 25 Å, with a dipole correction. Its k-mesh is 2×2 shifted for structures and 2×2 shifted for energies, which are extrapolated from a Gaussian smearing of 0.2 eV. Each energy had a search for lower electronic states. rev-vdW-DF2's also tested for a magnet, and the other methods have spin only where it found one. In a bond or a structure the slab's atoms are marked (s) and the layer's (l), and z is from the slab's highest atom under the layer alone. Atoms count as bonded within 1.22 times the sum of their covalent radii plus 0.1 Å, and hollows of different stacking aren't told apart. Wavenumbers are with the slab held still, so by the reduced mass the stretch of a bond to one of its atoms is too low, by up to about half where that atom is much the lighter. The layer is held still too, so the stretch of a heavy atom's bond to one of its light atoms can be several times too low. The layer's copies are spectators, and whatever the equation names is added to them. Every structure has that same count, which stay whole on the slab but are arranged anew, and its energy is taken against the layer alone, as its own search arranged it, which needn't be the lowest way. What is added can squeeze the spectators into the rest of a small cell, which can cost more than on a wide face at this coverage. Only a metal atom that is added, bare or in a complex, may bond to spectators, and not if one of its ligands is their like. Any other bond to one counts as another species, and so as another step. Whether such a layer would form, or last at a process's temperature, isn't tested here.", "the_layer_alone_in_rev-vdW-DF2": {"copies_by_their_bonds": {"N to 3 Ru": 8, "N to 4 Ru": 2}}, "known_errors": ["Against 9 binding energies of H, O and small molecules on Ru, Rh and Ir, derived from measurements, the mean absolute error was 0.33 eV (29% of the mean size) in rev-vdW-DF2, 0.49 (43%) in r²SCAN+rVV10, 0.33 (29%) in optB88-vdW and 0.29 (25%) in RPBE. In rev-vdW-DF2, all of them were too strong. RPBE's error is mostly that of NH₃ and two alkanes, which it binds too weakly or not at all. In rev-vdW-DF2, 7 differences between them of over 0.2 eV (0.61 on average) were 25% off, and 100% had the right sign. So rev-vdW-DF2 missed our pass mark (0.2 eV and 25%, with differences under 50% off and 85% right in sign). Trends between faces are barely tested. No measured case had a halogen, a precursor or a large ligand, or was on Mo or a compound.", "In all 26 whole reactions that were checked against tabulated enthalpies (of metal halides, carbonyls and RuO₄), all four methods put the way from the gaseous precursor to the film too far uphill, by a mean 1.6 to 1.9 eV a molecule (47% to 57% of the mean size). Their spread doesn't show this error, and how it's shared among the steps is unknown.", "That check is of clean faces. Among spectators only two values were checked, water's binding among O on Ru and CO's barrier to burning among O on Rh (with 0.44 of a layer, against the measured 0.5), and the mean absolute error was 0.18 eV (20% of the mean size) in rev-vdW-DF2, 0.33 (37%) in r²SCAN+rVV10, 0.18 (21%) in optB88-vdW and 0.27 (30%) in RPBE. These are too few for a pass.", "A lower arrangement may exist. A fragment that is no step's reactant has seldom had such a start.", "Of 161 random states and tops on covered faces, a search twice as long from another seed found one lower by over 0.1 eV for 29 (18%), by 1.12 eV at most, and only a higher one for 25. It found one for 1 of the 2 that had none.", "In 14 random cases with no spin in the narrower cells, VASP's r²SCAN+rVV10 gave the saddles' heights over their two ends within 0.008 eV of this program's on average (1.0% of their mean size), and 0.04 eV at worst."], "search": "The learned potential PET-MAD relaxed 56 starts, and then 32 changes to the lowest. The starts brought the free molecule down onto the layer or into a hole in it, or took its poses from the clean face, so a lower form may lie behind a barrier. Another learned potential relaxed the lowest again. DFT relaxed 5 of the proposed structures. The given state is from one that was taken from the path of a step.", "reaction": "Ru(dmpd)2(g) → Ru(dmpd)2*", "its_energy_eV": {"covered": {"rev-vdW-DF2": -1.74, "r²SCAN+rVV10": -2.19, "optB88-vdW": -1.72, "RPBE": 1.78, "range": "3.97 eV, 214% of their mean size (0.47 eV without RPBE)", "signs": "differ, but only by RPBE's"}, "clean": {"rev-vdW-DF2": -4.76, "r²SCAN+rVV10": -5.45, "optB88-vdW": -4.5, "RPBE": -1.31}}, "rise_from_the_clean_face_eV": {"rev-vdW-DF2": 3.02, "r²SCAN+rVV10": 3.25, "optB88-vdW": 2.78, "RPBE": 3.09, "range": "0.47 eV, 15% of their mean size (0.47 eV without RPBE)", "signs": "agree"}, "entrance": "PET-MAD pressed the molecule through the layer onto the slab and lifted it off in several ways, and DFT relaxed only the highest point of the lowest one or two, with the height of its centre held and springs that keep its bonds from stretching far, which can raise it. A point whose layer then moved by over 0.8 Å is passed over, so the easiest way in may be lower. It lay 3.9 Å from the slab, and at 0.52 eV against the free molecule in rev-vdW-DF2. It was still 1.5 Å above the layer there, so that energy probably comes from bending the molecule or rearranging the layer, which weren't told apart. It may be a real cost of getting ready to bind, or may be the search's.", "in_rev-vdW-DF2": {"bonded": "Ru to 5 Ru; C to 1 Ru (×5); H to 1 Ru; C to 2 Ru", "bonded_on_the_clean_face": "Ru to 5 Ru; C to 1 Ru (×6); H to 1 Ru (×2); C to 2 Ru", "bonds_to_the_slab_Å": {"Ru1–Ru(s)": [2.65, 2.67, 2.81, 2.9, 3.05], "C10–Ru(s)": [2.19], "C12–Ru(s)": [2.16], "C13–Ru(s)": [2.21], "C20–Ru(s)": [2.44], "H21–Ru(s)": [1.94], "C30–Ru(s)": [2.15], "C31–Ru(s)": [2.15, 2.5]}, "own_bonds_Å": {"Ru1–C2": 2.22, "Ru1–C5": 2.38, "C2–C5": 1.4, "C5–C6": 1.51, "C5–C10": 1.49, "C10–C12": 1.48, "C12–C13": 1.43, "C12–C16": 1.51, "Ru1–C20": 2.17, "Ru1–C23": 2.17, "C20–C23": 1.43, "C23–C24": 1.51, "Ru1–C28": 2.28, "C23–C28": 1.43, "C28–C30": 1.51, "C30–C31": 1.46, "C30–C34": 1.53}, "bader_charge_e": -0.81, "bader_charges_e": {"Ru1": 0.35, "C2": -0.14, "C5": -0.07, "C6": 0.04, "C10": -0.11, "C12": -0.09, "C13": -0.19, "C16": 0.03, "C20": -0.26, "C23": -0.08, "C24": 0.04, "C28": -0.08, "C30": -0.08, "C31": -0.23, "C34": 0.02}, "work_function_eV": {"the_layer_alone": 3.76, "with_it": 3.37}, "wavenumbers_cm-1": "67 78 89 95 105 117 140 147 158 169 173 193 195 205 226 229 237 243 264 285 306 322 328 354 365 376 400 408 420 428 439 470 476 521 542 571 592 645 680 686 778 786 795 844 856 863 877 890 909 926 931 952 959 973 976 990 995 996 1003 1014 1015 1040 1112 1150 1173 1199 1209 1229 1273 1305 1334 1335 1340 1344 1349 1359 1368 1373 1403 1405 1407 1416 1425 1427 1429 1430 1442 1450 1479 2419 2819 2865 2890 2901 2914 2928 2940 2947 2963 2967 2973 2974 2977 3004 3004 3008 3018 3032 3051 3081 3091", "to_the_nearest_spectators_Å": ["H37–H(l) 1.98", "H4–H(l) 2.05", "H21–N(l) 2.16"], "structure_Å": "Ru1 0.00 0.00 0.99; C2 0.77 -1.86 1.91; H3 1.15 -2.43 1.06; H4 0.03 -2.37 2.53; C5 1.60 -0.89 2.51; C6 1.45 -0.56 3.97; H7 1.68 0.49 4.19; H8 2.20 -1.17 4.53; H9 0.46 -0.81 4.37; C10 2.98 -0.63 2.02; H11 3.40 0.24 2.54; C12 4.00 -1.70 2.03; C13 3.72 -3.10 1.95; H14 4.49 -3.77 2.35; H15 2.71 -3.49 2.07; C16 5.36 -1.29 2.56; H17 5.65 -0.30 2.18; H18 6.14 -2.01 2.28; H19 5.32 -1.23 3.67; C20 -1.43 1.60 1.31; H21 -2.46 1.47 0.84; H22 -1.16 2.66 1.32; C23 -1.29 0.85 2.52; C24 -0.87 1.58 3.77; H25 -1.69 2.26 4.06; H26 0.02 2.22 3.59; H27 -0.68 0.91 4.61; C28 -1.68 -0.52 2.45; H29 -1.34 -1.11 3.32; C30 -3.01 -1.03 1.96; C31 -3.16 -2.45 1.69; H32 -2.30 -3.10 1.96; H33 -4.12 -2.92 1.95; C34 -4.15 -0.36 2.72; H35 -4.21 0.72 2.53; H36 -4.01 -0.50 3.81; H37 -5.13 -0.80 2.46; Ru(s) 0.51 0.68 -1.68; Ru(s) -2.01 0.84 -0.93; Ru(s) -0.82 -1.52 -1.02; Ru(s) 1.27 2.60 0.04; Ru(s) 2.49 0.27 0.08; Ru(s) 3.75 -2.19 -0.06; Ru(s) -3.27 -1.36 -0.15; Ru(s) -2.03 -3.68 -0.17; H(l) -6.03 -1.46 0.82; H(l) 0.01 -4.22 1.64; N(l) -4.18 2.77 0.74"}, "doubts": ["Some of these results are doubtful; see the notes after them."], "notes_on_the_results": {"doubts": ["In rev-vdW-DF2 1 of 4 starts of Ru(dmpd)2* on the clean face didn't stay as they were. The lowest of those became Ru(CH3C(CH)CHC(CH2)CH3)(dmpd)* + H*, 0.27 eV below the given state, which may be short-lived."]}, "run_times": ["a search for a fragment's layers with the learned potential PET-MAD (170 atoms): 4,888 s on 16 vCPUs (AMD EPYC).", "anneals by molecular dynamics, and relaxations with a learned potential, and not DFT (120 atoms): 128 s on one shared H100.", "relaxations with a learned potential, and not DFT, 2 runs (120 to 157 atoms): 1 to 2 s each on one shared H100.", "rev-vdW-DF2 relaxation of a slab in our DFT code, 10 runs (120 to 157 atoms): 234 to 962 s each on 16 vCPUs (AMD EPYC, Intel Xeon).", "rev-vdW-DF2 single point on a slab in our DFT code, with a search for lower electronic states, 7 runs (120 to 157 atoms): 63 to 1,055 s each on 16 vCPUs (AMD EPYC, Intel Xeon).", "a search for a fragment's poses with the learned potential PET-MAD (137 atoms): 2,494 s on 16 vCPUs (Intel Xeon).", "a search for a fragment's poses among spectators with the learned potential PET-MAD (157 atoms): 1,703 s on 16 vCPUs (AMD EPYC).", "r²SCAN+rVV10 single point on a slab in our DFT code, with a search for lower electronic states, 4 runs (120 to 157 atoms): 257 to 956 s each on 16 vCPUs (AMD EPYC, Intel Xeon).", "optB88-vdW single point on a slab in our DFT code, with a search for lower electronic states, 4 runs (120 to 157 atoms): 94 to 228 s each on 16 vCPUs (AMD EPYC, Intel Xeon).", "RPBE single point on a slab in our DFT code, with a search for lower electronic states, 4 runs (120 to 157 atoms): 59 to 296 s each on 16 vCPUs (AMD EPYC, Intel Xeon).", "rev-vdW-DF2 force constants of an adsorbate by finite differences in our DFT code, 7 runs (157 atoms): 1,101 to 2,858 s each on 16 vCPUs (AMD EPYC, Intel Xeon).", "rev-vdW-DF2 relaxation with a molecule's height held in our DFT code, with the learned potential PET-MAD choosing the steps, 2 runs (157 atoms): 521 to 710 s each on 16 vCPUs (AMD EPYC)."]}